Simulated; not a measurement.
{"material": "amorphous SiO₂/largely crystalline HfO₂ with an oxide layer of Po, at 3.6×10¹⁴ cations/cm²", "family": "thinner and thicker dipole layers between amorphous silica and largely crystalline hafnia", "design": {"dopant": "Po", "codopant": null, "share": 50, "cations": 4}, "added_cations_1e14_per_cm2": {"Po": 3.63}, "method": "Learned potentials made this structure. NEP89 quenched the two films, and PET-MAD relaxed them, and then, with every mass set to 25 u, melted the middle of the stack at 5000 K, held it at 3200 K for 4.5 ps, cooled it to 1400 K in 9 ps and then to 100 K, and relaxed it. r²SCAN in our DFT code at 500 eV (PAW, Γ point, dipole correction) then relaxed it for up to 12 steps, towards 0.12 eV/Å. Atoms tagged 0 stayed where the potentials put them, and those tagged 2 moved as one body. The undoped stacks' and crystalline oxides' values were calculated beforehand in our DFT code, with the same PAW files. A threshold shift is the vacuum step of a blank, which is the same stack with a layer of HfO₂, less this stack's. The blank's layer has as many cations as this one. What HSE06 adds to the blank is taken from a blank with eight. No cell was tested for whether bonds still join the silica to the hafnia.", "check_against_measurements": {"summary": "At these doses this method failed its check, on La, Al and Y. With 4 cations their shifts from the blank were 0.165 V off (root mean square), where predicting no shift gives 0.166, and with 12 they were 0.37 V off, against 0.29. From the stack with no layer, which wasn't the check's zero, they were 0.05 and 0.20 V off. At both doses the three came out in the measured order, and differences between them were 0.04 and 0.31 V off, against 0.26 and 0.47 for predicting none. The measured values were interpolated or scaled from other doses. The other elements, and the gap, thickness and energy, are unchecked.", "properties": {}}, "limits": "There is no silicon channel, gate metal or fixed charge, and the layer was put at the interface by hand. The potentials have no explicit long-range electrostatics. PET-MAD's energies favour large dipoles more than r²SCAN's do, so it probably exaggerates differences between layers. The slab's free faces can set its gap. The melt's height is fixed by an assumed volume for each oxide, which the added thickness mostly repeats.", "zero_of_the_shifts": "The blank only adds HfO₂ to HfO₂, which should shift nothing, yet its vacuum step lies 0.21 ± 0.05 V from that of the stack with no layer, for an unknown cause. So the zero of these shifts is unsure by about that much, and those from the blank were mostly more negative than the measured ones.", "cells": 125, "threshold_shift_V": {"mean": -0.795, "standard_error": 0.072}, "added_thickness_angstrom": {"mean": 1.597, "standard_error": 0.024}, "slab_gap_r2SCAN_plus_HSE06_opening_eV": {"mean": 3.809, "standard_error": 0.068}, "energy_per_cation_from_crystalline_oxide_eV": {"mean": -0.009, "standard_error": 0.061}, "single_cells_shifts_V": [-1.69, -0.44, -0.58, 0.1, -1.16, -0.74, -1.78, -0.59, -0.87, -0.06, -0.35, -0.98, -0.61, -1.2, -0.97, -0.12, -1.03, -0.51, -0.1, -0.79, -0.74, -0.55, -2.04, -1.15, -1.28, -0.25, -3.3, -1.11, -1.08, 0.27, -0.81, -0.91, -0.39, 0.03, -0.29, -1.74, -2.0, -1.4, -1.24, -1.66, 0.01, -0.08, -0.7, 0.37, -0.9, -1.48, -1.2, -1.46, -0.71, 0.31, -2.29, 0.1, -0.8, -0.72, -0.51, -1.88, -0.2, -0.13, -3.8, 0.38, -0.78, 0.22, -0.49, 1.03, -1.76, -0.44, -1.35, 0.22, -0.18, -0.9, -2.6, -1.27, -0.84, -0.12, -0.27, -1.96, -1.0, -1.16, 0.53, -1.38, -1.26, -1.07, -0.28, 0.0, 0.94, -0.44, -0.12, -1.5, 0.51, -0.97, -0.86, 0.67, -0.39, 0.59, -2.41, -0.36, -1.0, -0.97, -0.82, -1.11, -2.19, -0.01, -0.3, -0.99, -0.6, -1.25, -1.7, -1.3, -0.85, -1.63, -0.71, -1.16, 0.07, -2.1, -0.2, 0.2, -0.73, -0.94, -1.14, -1.32, -0.12, -1.63, -0.86, 0.15, -0.9], "report": "Means over 125 cells, each ± its standard error. Learned potentials melted, quenched and relaxed them, and r²SCAN relaxed their middles further.\nLeft out: 3 because the gap was under 0.2 eV.\nThreshold shift from the blank: −0.79 ± 0.07 V. Single cells scatter by 0.81 V, with quartiles of −1.24, −0.81 and −0.20 V.\nThat is a dipole of −0.58 ± 0.05 D for each added cation, counted positive where the hafnia's side is positive.\nFrom the stack with no layer, the shift would be −0.57 ± 0.08 V. At this dose that zero came nearer the measurements, on the three elements that were compared.\nFormal ionic charges on the same atoms, with no electronic screening, would give −5.39 ± 0.50 V from the blank.\nIn 4 of the cells, HSE06 at fixed atoms moves the shift by −0.04 ± 0.02 V. That isn't included.\nNo measured shift was compared for Po.\nPo: effective coordination number 3.7, with Po–O bonds of 2.08 Å. Of its oxygens, 41% also bind Si and 61% Hf. Its depths have a standard deviation of 2.0 Å.\nAgainst the stack with no layer, Si–O–Si bridges change by −2.0 ± 0.2 a cell, and oxygens on just one Si by +4.2 ± 0.4. Against the blank, whose HfO₂ itself opens about two bridges, they change by −0.4 ± 0.2 and +1.0 ± 0.4.\nCells with an O–O bond: 1.\nThickness added to the stack with no layer: +1.60 ± 0.02 Å. The melt was held 1.54 Å taller, by an assumed 42.4 Å³ for each added cation with its oxygen, so this thickness mostly repeats an input.\nGap of the whole slab: 3.81 ± 0.07 eV, against 5.13 in the blank. It is r²SCAN's mean of 2.82 eV, plus the 0.99 eV that HSE06 adds in 4 of the cells.\nIn r²SCAN the highest filled state lies 94% on O, with 57% in the two unmelted outer layers. In r²SCAN the lowest empty state lies 47% on Po, 46% on O, with 2% in the two unmelted outer layers. A state's shares are as our DFT code divides it among the atoms, and another division would give other shares.\nEnergy to take in a cation from PoO₂ (space group 225, relaxed in r²SCAN in VASP): −0.01 ± 0.06 eV. It includes what the fast quench leaves in the glass.\nThe blank's layer has as many cations as this one. What HSE06 adds to the blank is taken from a blank with eight. No cell was tested for whether bonds still join the silica to the hafnia.\nr²SCAN's root mean square force on the melted atoms was 0.40 eV/Å before it relaxed them. The largest force left in a cell has a median of 0.11 eV/Å, and is at most 2.10.", "run_times": ["melt and quench of 2 cells with the learned potential PET-MAD, 64 runs (156 atoms): 1,996 to 5,693 s each on 4 vCPUs (AMD EPYC, Intel Xeon).", "r²SCAN relaxation in our DFT code, 128 runs (156 atoms): 351 to 2,498 s each on 16 vCPUs (AMD EPYC, Intel Xeon).", "HSE06 single point in our DFT code, 4 runs (156 atoms): 860 to 1,402 s each on 16 vCPUs (AMD EPYC, Intel Xeon)."]}